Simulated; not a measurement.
{"formula": "ScFeZn4", "space_group": "F-43m", "property": "altermagnetism and spin splitting", "method": {"name": "r²SCAN", "program": "dft", "known_error": "Its classing of a given order agreed with a second analysis for all 137 antiferromagnets in our tests, so it is as sure as the calculated order and structure."}, "notes": ["In the calculated order, spins are opposed in half of the Fe–Fe pairs at 5.00 Å and in all at 7.07 Å. The real crystal's pattern can be another.", "The remaining notes are on the crystal's structure and ground state.", "r²SCAN puts the magnetic metals Cr, Fe and Co too low in energy beside many of their compounds, so one that has been made can seem unstable, most of all where that element is among its competing phases.", "r²SCAN can give a metal moments that are too large, or that the real one lacks, and can choose the wrong order."], "caution": "The crystal's structure or ground state is in some doubt; see the notes after the results.", "values": {"is_altermagnet": false, "largest_spin_moment_within_a_sphere_μB": 2.81}, "structure": {"cell": {"a": 7.074}, "sites": [["Sc", "4a", 0, 0, 0], ["Fe", "4c", 0.25, 0.25, 0.25], ["Zn", "16e", 0.6245, 0.6245, 0.6245]], "relaxed_in": "r²SCAN", "starting_structure": "a calculated one from the Alexandria database"}, "ground_state": {"method": "r²SCAN", "program": "dft", "energy_above_hull_meV_per_atom": 102, "magnetic_order": "antiferromagnetic", "kind_of_order_is_decided_in_this_method": false}, "notes_on_the_results": {"notes": ["It isn't an altermagnet, since a translation takes one spin's atoms to the other's, which makes the two spins' bands the same at every k-point. None of the orders that were searched is one.", "The remaining notes are on the crystal's structure and ground state.", "The magnetic order is undecided, since the lowest states are too close to rank with confidence."]}}